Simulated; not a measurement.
{"formula": "C3H6Cl4CuN2O", "space_group": "P2_1/c", "property": "magnetic ground state among collinear orders", "method": {"name": "r²SCAN+rVV10", "program": "dft", "known_error": "On insulators without a U in our tests, it told rightly whether a magnet has a net moment or is an antiferromagnet in 124 of 135, missed measured ordered moments by 0.4 μB on average, and gave an order to 9 of 22 that really have none. Its competing phases and elements may have used any of our builds. Put on one zero, their energies agreed within 0.13 meV per atom in nine of ten, but about one magnetic run in fifty ended in another state."}, "notes": ["The moments are spins alone, and a site's is that within a sphere whose radius is about 0.4 of its atom's shortest bond.", "A label such as Cl1 counts that element's sites, in the structure's order.", "r²SCAN binds monovalent Cu in oxides too weakly against divalent Cu and the metal, by about 0.1 eV for each Cu atom in our test against measurement. So it makes Cu₂O unstable against CuO and Cu, though the real one is stable. r²SCAN binds monovalent Cu in halides too weakly against divalent Cu and the metal, by 0.3 to 0.5 eV for each Cu atom in our tests against measurement. So it makes the real CuCl, CuBr and CuI unstable, and halides with less Cu too stable.", "Without a U, the gap in r²SCAN+rVV10 of a compound with moments on an open d shell can be several times too narrow."], "caution": "Some of these results are doubtful; see the notes after them.", "structure": {"cell": {"a": 8.972, "b": 13.696, "c": 7.177, "beta": 98.07}, "sites": [["Cu", "4e", 0.0863, 0.239, 0.3242], ["C", "4e", 0.3024, 0.5557, 0.171], ["C", "4e", 0.4194, 0.6139, 0.1414], ["C", "4e", 0.4867, 0.5239, 0.7326], ["O", "4e", 0.0952, 0.1131, 0.8506], ["N", "4e", 0.3637, 0.0295, 0.7498], ["N", "4e", 0.4508, 0.0629, 0.2979], ["H", "4e", 0.0095, 0.081, 0.7773], ["H", "4e", 0.0902, 0.097, 0.9832], ["H", "4e", 0.1826, 0.5674, 0.1451], ["H", "4e", 0.3025, 0.0881, 0.7834], ["H", "4e", 0.3422, 0.0858, 0.3014], ["H", "4e", 0.4231, 0.6859, 0.0829], ["Cl", "4e", 0.0979, 0.0727, 0.2829], ["Cl", "4e", 0.1038, 0.741, 0.916], ["Cl", "4e", 0.2969, 0.2404, 0.5417], ["Cl", "4e", 0.364, 0.6098, 0.643]], "relaxed_in": "r²SCAN+rVV10", "starting_structure": "a measured one from the Crystallography Open Database"}, "values": {"magnetic_order": "antiferromagnetic", "kind_of_order_is_decided_in_this_method": true, "net_moment_μB_per_formula_unit": 0.0, "site_moments_μB": {"Cu": [0.62, -0.62], "Cl1": [0.07, -0.07], "Cl2": [0.08, -0.08], "Cl3": [0.08, -0.08]}, "list_of_orders": [{"order": "the ground state's order (spins opposed in none of the Cu–Cu pairs at 3.60 Å, all at 7.07 Å and none at 8.97 Å)", "energy_meV_per_magnetic_atom": -1.3}, {"order": "spins opposed in none of the Cu–Cu pairs at 3.60 Å, all at 7.07 Å and all at 8.97 Å", "energy_meV_per_magnetic_atom": -1.3}, {"order": "spins opposed in all of the Cu–Cu pairs at 3.60 Å, all at 7.07 Å and none at 8.97 Å", "energy_meV_per_magnetic_atom": -0.9}, {"order": "spins opposed in all of the Cu–Cu pairs at 3.60 Å, all at 7.07 Å and all at 8.97 Å", "energy_meV_per_magnetic_atom": -0.9}, {"order": "parallel spins", "energy_meV_per_magnetic_atom": 0}]}, "ground_state": {"method": "r²SCAN+rVV10", "program": "dft", "energy_above_hull_meV_per_atom": 147}, "notes_on_the_results": {"notes": ["By their coarse meshes of k-points, the list's energies can be several meV off.", "Spins are parallel out to 3.60 Å, and opposed in all of the Cu–Cu pairs at 7.07 Å and in none at 7.18 Å. The spins form alternating (010) layers, 6.8 Å apart.", "This is the lowest state found from 16 collinear starts. The list's distances and energies, per Cu, are from rougher runs with fewer k-points, on the structure relaxed from parallel spins. With the full k-points, and relaxed only where that promised a gain, this state lies 1.3 meV per Cu below parallel spins. Relaxing this order promised next to no gain, so its structure is the one to which the parallel start relaxed. The list leaves out further states, from −0.8 up."]}}